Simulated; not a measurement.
{"series": "Zn in the voids of amorphous conductors", "what_changes": "the host", "about": "These values are gathered from the members' own records, and the series may have further members that aren't given here. A pair of members is compared in the methods that have both. The methods disagree on it if two put it in opposite orders, each by more than any stated margin, and it's otherwise too close to tell if one is within that margin. Signs are counted likewise. A percentage is null where the mean size is within the margin. Agreement between methods doesn't show that they're right.", "quantities": [{"quantity": "the mean solution energy of an extra atom that was put into a void, against its element, in eV", "methods_and_checks": [{"for": ["amorphous Al₆₀Ti₄₀", "amorphous Co₅₀Ta₅₀", "amorphous Co₅₀Ti₅₀", "amorphous Co₅₀Zr₅₀", "amorphous Co₅₅W₄₅", "amorphous Cu₅₀Ta₅₀", "amorphous Cu₅₀Zr₅₀", "amorphous Ir₄₅Ta₅₅", "amorphous Ni₅₀Ta₅₀", "amorphous Ni₅₀Zr₅₀", "amorphous Ni₅₅W₄₅", "amorphous Ni₆₀Nb₄₀", "amorphous Ru₅₀Ta₅₀", "amorphous Ru₅₀Ti₅₀", "amorphous Ru₅₀Zr₅₀", "amorphous Ru₇₀Ta₃₀", "amorphous Ti₆₀Ni₄₀"], "about": "Plane-wave PAW DFT, on paths that a learned potential proposed, in cells of 100 to 120 atoms that learned potentials quenched. The other methods are single points on them, and PBEsol's and RPBE's are scaled to their own volumes. This missed its check. In 16 scored cases in glasses of metals alone, the main method's mean barrier was on average 48% from the measured activation energy of diffusion (Hahn et al., 1987; Dörner and Mehrer, 1991; Sharma et al., 1994; Faupel et al., 2003; Rigoni et al., 2024), and too low in all, where our mark was 20%. So these single hops' barriers and rates shouldn't be taken for those of long-range diffusion. Changes between guests in one glass were off by a mean of 0.18 eV, or 65% of their measured size, and 8 of the 8 over 0.3 eV had the right sign. Ag's mean barrier in CuZr was 32% over a doubtful measurement that we had set aside beforehand. No solution energy was checked. Sites differ, so in nitrides and carbides a case's mean solution energy has a standard error of about 0.24 eV (34% of its typical size), and its mean barrier one of 0.23 eV (18%). In other hosts those are 0.16 eV (26%) and 0.18 eV (16%)."}, {"for": ["amorphous Co₂₀Fe₆₀B₂₀", "amorphous Co₆₉W₁₄P₁₇", "amorphous Ni₈₀P₂₀", "amorphous Pd₈₀Si₂₀", "amorphous Ru₇₂B₂₈", "amorphous Ru₈₀P₂₀"], "about": "Plane-wave PAW DFT, on paths that a learned potential proposed, in cells of 100 to 120 atoms that learned potentials quenched. The other methods are single points on them, and PBEsol's and RPBE's are scaled to their own volumes. This missed its check. In 16 scored cases in Pd–Cu–Si and Fe–Ni–B glasses, the main method's mean barrier was on average 58% from the measured activation energy of diffusion (as tabulated by Faupel et al., Rev. Mod. Phys., 2003), and too low in all, where our mark was 25%. So these single hops' barriers and rates shouldn't be taken for those of long-range diffusion. Changes between guests in one glass were off by a mean of 0.84 eV, or 95% of their measured size, and 29 of the 45 over 0.3 eV had the right sign. No solution energy was checked. Sites differ, so in nitrides and carbides a case's mean solution energy has a standard error of about 0.24 eV (34% of its typical size), and its mean barrier one of 0.23 eV (18%). In other hosts those are 0.16 eV (26%) and 0.18 eV (16%)."}, {"for": ["amorphous Hf₄₁Si₁₁N₄₈", "amorphous MoN", "amorphous Mo₂C", "amorphous Mo₃₆Si₁₈N₄₆", "amorphous NbN", "amorphous Ru₃₇Ta₃₇N₂₆", "amorphous Ru₄₆W₂₈N₂₆", "amorphous TaB₂", "amorphous TaC", "amorphous TaN", "amorphous Ta₂N", "amorphous Ta₃₆Si₁₄N₅₀", "amorphous Ta₃₉Al₁₄N₄₇", "amorphous Ta₄N", "amorphous Ta₄N₅", "amorphous Ta₄₀W₃₅Si₂₅", "amorphous Ta₅₀C₂₅N₂₅", "amorphous Ta₅₀N₃₂O₁₈", "amorphous Ta₅₀Si₂₀N₃₀", "amorphous Ta₇₅Si₂₅", "amorphous TiB₂", "amorphous TiN", "amorphous TiSi", "amorphous Ti₃₅Al₁₅N₅₀", "amorphous Ti₃₅Si₂₂N₄₃", "amorphous Ti₃₇Al₂₇C₃₆", "amorphous Ti₃₈B₂₅N₃₇", "amorphous Ti₄₂C₁₇N₄₁", "amorphous Ti₄₂Si₈N₅₀", "amorphous Ti₄₇N₃₃O₂₀", "amorphous VN", "amorphous WN", "amorphous WSi₂", "amorphous W₂C", "amorphous W₂N", "amorphous W₃₆Si₁₄N₅₀", "amorphous W₃₉Si₂₃N₃₈", "amorphous W₄N", "amorphous W₅₀Si₂₀N₃₀", "amorphous W₆₄B₂₀N₁₆", "amorphous ZrB₂", "amorphous Zr₄₁Si₁₁N₄₈"], "about": "Plane-wave PAW DFT, on paths that a learned potential proposed, in cells of 100 to 120 atoms that learned potentials quenched. The other methods are single points on them, and PBEsol's and RPBE's are scaled to their own volumes. This missed its check. It rests on three loose measurements of Cu's activation energy, with a mark of 25% on average. The last probably includes the energy of solution, and our mean top over the element is 58% under it. We found no value that we could use for amorphous Ta–N, Ta–Si–N, Ti–Si–N, W–N or a carbide. In 32 scored cases in metallic glasses the same barrier was on average 53% off, and too low in all. So these single hops' barriers and rates shouldn't be taken for those of long-range diffusion. No solution energy was checked. Sites differ, so in nitrides and carbides a case's mean solution energy has a standard error of about 0.24 eV (34% of its typical size), and its mean barrier one of 0.23 eV (18%). In other hosts those are 0.16 eV (26%) and 0.18 eV (16%)."}], "members": [{"member": "amorphous Al₆₀Ti₄₀"}, {"member": "amorphous Co₂₀Fe₆₀B₂₀"}, {"member": "amorphous Co₅₀Ta₅₀"}, {"member": "amorphous Co₅₀Ti₅₀"}, {"member": "amorphous Co₅₀Zr₅₀"}, {"member": "amorphous Co₅₅W₄₅"}, {"member": "amorphous Co₆₉W₁₄P₁₇"}, {"member": "amorphous Cu₅₀Ta₅₀", "note": "In 2 of 6 places it took a host atom's site.", "PBEsol": 0.31, "RPBE": 0.38}, {"member": "amorphous Cu₅₀Zr₅₀", "note": "In 1 of 6 places it took a host atom's site. Its record has doubts on 1 of 6 places.", "r²SCAN": -0.08, "PBEsol": 0.01, "RPBE": 0.03}, {"member": "amorphous Hf₄₁Si₁₁N₄₈", "note": "In 2 of 6 places it took a host atom's site. Its record has doubts on 2 of 6 places.", "r²SCAN": 0.81, "PBEsol": 0.58}, {"member": "amorphous Ir₄₅Ta₅₅", "note": "In 2 of 6 places it took a host atom's site. Its record has doubts on 1 of 6 places.", "r²SCAN": 0.2, "RPBE": 0.28}, {"member": "amorphous MoN", "note": "Its record has doubts on 1 of 6 places.", "PBEsol": 0.41, "RPBE": 0.83}, {"member": "amorphous Mo₂C", "note": "In 1 of 6 places it took a host atom's site.", "RPBE": 1.73}, {"member": "amorphous Mo₃₆Si₁₈N₄₆"}, {"member": "amorphous NbN", "note": "Its record has doubts on 4 of 6 places.", "PBEsol": 0.85, "RPBE": 1.21}, {"member": "amorphous Ni₅₀Ta₅₀", "note": "In 4 of 6 places it took a host atom's site.", "r²SCAN": 0.68, "PBEsol": 0.67, "RPBE": 0.75}, {"member": "amorphous Ni₅₀Zr₅₀", "note": "In 1 of 6 places it took a host atom's site.", "r²SCAN": -0.01, "PBEsol": 0.02, "RPBE": 0.06}, {"member": "amorphous Ni₅₅W₄₅", "note": "In 5 of 6 places it took a host atom's site. Its record has doubts on 1 of 6 places.", "PBEsol": -0.11, "RPBE": 0.04}, {"member": "amorphous Ni₆₀Nb₄₀", "note": "In 5 of 6 places it took a host atom's site. Its record has doubts on 1 of 6 places.", "PBEsol": 0.3, "RPBE": 0.34}, {"member": "amorphous Ni₈₀P₂₀"}, {"member": "amorphous Pd₈₀Si₂₀", "r²SCAN": -0.42, "PBEsol": -0.43}, {"member": "amorphous Ru₃₇Ta₃₇N₂₆", "note": "In 1 of 6 places it took a host atom's site.", "PBEsol": 0.71}, {"member": "amorphous Ru₄₆W₂₈N₂₆", "note": "Its record has doubts on 2 of 6 places.", "r²SCAN": -0.03, "PBEsol": -0.14, "RPBE": 0.23}, {"member": "amorphous Ru₅₀Ta₅₀", "note": "In 1 of 6 places it took a host atom's site.", "r²SCAN": 0.27, "PBEsol": 0.28}, {"member": "amorphous Ru₅₀Ti₅₀", "note": "5 of 6 places gave a value. In 2 of 6 places it took a host atom's site. Its record has doubts on 1 of 6 places.", "PBEsol": 0.13, "RPBE": 0.25}, {"member": "amorphous Ru₅₀Zr₅₀", "note": "In 1 of 6 places it took a host atom's site.", "r²SCAN": -0.2, "PBEsol": -0.23, "RPBE": -0.14}, {"member": "amorphous Ru₇₀Ta₃₀", "note": "In 3 of 6 places it took a host atom's site. Its record has doubts on 2 of 6 places.", "r²SCAN": 0.11, "PBEsol": 0.09, "RPBE": 0.18}, {"member": "amorphous Ru₇₂B₂₈", "note": "In 2 of 6 places it took a host atom's site. Its record has doubts on 1 of 6 places.", "PBEsol": 0.81, "RPBE": 0.86}, {"member": "amorphous Ru₈₀P₂₀", "note": "In 1 of 6 places it took a host atom's site. Its record has doubts on 1 of 6 places.", "r²SCAN": 0.49, "PBEsol": 0.46}, {"member": "amorphous TaB₂", "note": "In 1 of 6 places it took a host atom's site. Its record has doubts on 1 of 6 places.", "r²SCAN": 1.2, "PBEsol": 0.98, "RPBE": 1.28}, {"member": "amorphous TaC", "note": "Its record has doubts on 4 of 6 places.", "PBEsol": -0.06, "RPBE": 0.38}, {"member": "amorphous TaN", "note": "Its record has doubts on 3 of 6 places.", "PBEsol": 0.86, "RPBE": 1.25}, {"member": "amorphous Ta₂N", "note": "In 1 of 6 places it took a host atom's site. Its record has doubts on 3 of 6 places.", "PBEsol": -0.14, "RPBE": 0.17}, {"member": "amorphous Ta₃₆Si₁₄N₅₀", "note": "Its record has doubts on 4 of 6 places.", "r²SCAN": 0.83, "PBEsol": 0.63, "RPBE": 1.01}, {"member": "amorphous Ta₃₉Al₁₄N₄₇", "note": "In 1 of 6 places it took a host atom's site. Its record has doubts on 2 of 6 places.", "r²SCAN": 1.82, "PBEsol": 1.63, "RPBE": 1.81}, {"member": "amorphous Ta₄N", "r²SCAN": -0.19, "RPBE": -0.02}, {"member": "amorphous Ta₄N₅", "note": "Its record has doubts on 1 of 6 places.", "PBEsol": 0.86, "RPBE": 1.3}, {"member": "amorphous Ta₄₀W₃₅Si₂₅", "note": "In 1 of 6 places it took a host atom's site. Its record has doubts on 2 of 6 places.", "r²SCAN": 0.78, "PBEsol": 0.7}, {"member": "amorphous Ta₅₀C₂₅N₂₅", "PBEsol": 0.67, "RPBE": 1.01}, {"member": "amorphous Ta₅₀N₃₂O₁₈", "note": "In 1 of 6 places it took a host atom's site. Its record has doubts on 2 of 6 places.", "PBEsol": 0.63, "RPBE": 1.03}, {"member": "amorphous Ta₅₀Si₂₀N₃₀"}, {"member": "amorphous Ta₇₅Si₂₅", "note": "Its record has doubts on 1 of 6 places.", "r²SCAN": 1.21, "PBEsol": 1.13, "RPBE": 1.28}, {"member": "amorphous TiB₂"}, {"member": "amorphous TiN", "note": "In 1 of 4 places it took a host atom's site. Its record has doubts on 2 of 4 places.", "PBEsol": 0.89, "RPBE": 1.26}, {"member": "amorphous TiSi", "note": "In 1 of 6 places it took a host atom's site."}, {"member": "amorphous Ti₃₅Al₁₅N₅₀", "RPBE": 1.25}, {"member": "amorphous Ti₃₅Si₂₂N₄₃"}, {"member": "amorphous Ti₃₇Al₂₇C₃₆", "note": "Its record has doubts on 3 of 6 places.", "r²SCAN": 0.4, "PBEsol": 0.27, "RPBE": 0.5}, {"member": "amorphous Ti₃₈B₂₅N₃₇", "note": "Its record has doubts on 2 of 6 places.", "PBEsol": 0.8}, {"member": "amorphous Ti₄₂C₁₇N₄₁", "r²SCAN": 0.59, "PBEsol": 0.35, "RPBE": 0.83}, {"member": "amorphous Ti₄₂Si₈N₅₀", "note": "In 1 of 6 places it took a host atom's site. Its record has doubts on 2 of 6 places.", "r²SCAN": 0.6, "PBEsol": 0.34, "RPBE": 0.78}, {"member": "amorphous Ti₄₇N₃₃O₂₀", "note": "Its record has doubts on 2 of 6 places.", "PBEsol": 0.97, "RPBE": 1.41}, {"member": "amorphous Ti₆₀Ni₄₀"}, {"member": "amorphous VN"}, {"member": "amorphous WN", "note": "Its record has doubts on 3 of 6 places.", "RPBE": 1.23}, {"member": "amorphous WSi₂", "note": "In 1 of 6 places it took a host atom's site. Its record has doubts on 4 of 6 places.", "r²SCAN": 0.23, "PBEsol": 0.14, "RPBE": 0.28}, {"member": "amorphous W₂C", "note": "Its record has doubts on 2 of 6 places.", "PBEsol": 1.0, "RPBE": 1.28}, {"member": "amorphous W₂N", "note": "In 1 of 6 places it took a host atom's site.", "r²SCAN": 0.32, "PBEsol": 0.25, "RPBE": 0.48}, {"member": "amorphous W₃₆Si₁₄N₅₀", "note": "Its record has doubts on 1 of 6 places.", "r²SCAN": 0.26, "RPBE": 0.64}, {"member": "amorphous W₃₉Si₂₃N₃₈", "note": "Its record has doubts on 3 of 6 places.", "r²SCAN": 0.18, "PBEsol": 0.03, "RPBE": 0.42}, {"member": "amorphous W₄N", "note": "In 1 of 6 places it took a host atom's site.", "RPBE": 0.71}, {"member": "amorphous W₅₀Si₂₀N₃₀", "note": "In 1 of 6 places it took a host atom's site. Its record has doubts on 3 of 6 places.", "r²SCAN": 0.56, "PBEsol": 0.42, "RPBE": 0.69}, {"member": "amorphous W₆₄B₂₀N₁₆", "note": "In 1 of 6 places it took a host atom's site.", "r²SCAN": 0.64, "PBEsol": 0.58, "RPBE": 0.85}, {"member": "amorphous ZrB₂", "r²SCAN": 0.62, "PBEsol": 0.42, "RPBE": 0.71}, {"member": "amorphous Zr₄₁Si₁₁N₄₈", "note": "Its record has doubts on 1 of 6 places.", "PBEsol": 0.41, "RPBE": 0.78}]}, {"quantity": "the mean barrier of the lowest single hop that was found from where it came to rest, in eV", "methods_and_checks": [{"for": ["amorphous Al₆₀Ti₄₀", "amorphous Co₅₀Ta₅₀", "amorphous Co₅₀Ti₅₀", "amorphous Co₅₀Zr₅₀", "amorphous Co₅₅W₄₅", "amorphous Cu₅₀Ta₅₀", "amorphous Cu₅₀Zr₅₀", "amorphous Ir₄₅Ta₅₅", "amorphous Ni₅₀Ta₅₀", "amorphous Ni₅₀Zr₅₀", "amorphous Ni₅₅W₄₅", "amorphous Ni₆₀Nb₄₀", "amorphous Ru₅₀Ta₅₀", "amorphous Ru₅₀Ti₅₀", "amorphous Ru₅₀Zr₅₀", "amorphous Ru₇₀Ta₃₀", "amorphous Ti₆₀Ni₄₀"], "about": "Plane-wave PAW DFT, on paths that a learned potential proposed, in cells of 100 to 120 atoms that learned potentials quenched. The other methods are single points on them, and PBEsol's and RPBE's are scaled to their own volumes. This missed its check. In 16 scored cases in glasses of metals alone, the main method's mean barrier was on average 48% from the measured activation energy of diffusion (Hahn et al., 1987; Dörner and Mehrer, 1991; Sharma et al., 1994; Faupel et al., 2003; Rigoni et al., 2024), and too low in all, where our mark was 20%. So these single hops' barriers and rates shouldn't be taken for those of long-range diffusion. Changes between guests in one glass were off by a mean of 0.18 eV, or 65% of their measured size, and 8 of the 8 over 0.3 eV had the right sign. Ag's mean barrier in CuZr was 32% over a doubtful measurement that we had set aside beforehand. No solution energy was checked. Sites differ, so in nitrides and carbides a case's mean solution energy has a standard error of about 0.24 eV (34% of its typical size), and its mean barrier one of 0.23 eV (18%). In other hosts those are 0.16 eV (26%) and 0.18 eV (16%)."}, {"for": ["amorphous Co₂₀Fe₆₀B₂₀", "amorphous Co₆₉W₁₄P₁₇", "amorphous Ni₈₀P₂₀", "amorphous Pd₈₀Si₂₀", "amorphous Ru₇₂B₂₈", "amorphous Ru₈₀P₂₀"], "about": "Plane-wave PAW DFT, on paths that a learned potential proposed, in cells of 100 to 120 atoms that learned potentials quenched. The other methods are single points on them, and PBEsol's and RPBE's are scaled to their own volumes. This missed its check. In 16 scored cases in Pd–Cu–Si and Fe–Ni–B glasses, the main method's mean barrier was on average 58% from the measured activation energy of diffusion (as tabulated by Faupel et al., Rev. Mod. Phys., 2003), and too low in all, where our mark was 25%. So these single hops' barriers and rates shouldn't be taken for those of long-range diffusion. Changes between guests in one glass were off by a mean of 0.84 eV, or 95% of their measured size, and 29 of the 45 over 0.3 eV had the right sign. No solution energy was checked. Sites differ, so in nitrides and carbides a case's mean solution energy has a standard error of about 0.24 eV (34% of its typical size), and its mean barrier one of 0.23 eV (18%). In other hosts those are 0.16 eV (26%) and 0.18 eV (16%)."}, {"for": ["amorphous Hf₄₁Si₁₁N₄₈", "amorphous MoN", "amorphous Mo₂C", "amorphous Mo₃₆Si₁₈N₄₆", "amorphous NbN", "amorphous Ru₃₇Ta₃₇N₂₆", "amorphous Ru₄₆W₂₈N₂₆", "amorphous TaB₂", "amorphous TaC", "amorphous TaN", "amorphous Ta₂N", "amorphous Ta₃₆Si₁₄N₅₀", "amorphous Ta₃₉Al₁₄N₄₇", "amorphous Ta₄N", "amorphous Ta₄N₅", "amorphous Ta₄₀W₃₅Si₂₅", "amorphous Ta₅₀C₂₅N₂₅", "amorphous Ta₅₀N₃₂O₁₈", "amorphous Ta₅₀Si₂₀N₃₀", "amorphous Ta₇₅Si₂₅", "amorphous TiB₂", "amorphous TiN", "amorphous TiSi", "amorphous Ti₃₅Al₁₅N₅₀", "amorphous Ti₃₅Si₂₂N₄₃", "amorphous Ti₃₇Al₂₇C₃₆", "amorphous Ti₃₈B₂₅N₃₇", "amorphous Ti₄₂C₁₇N₄₁", "amorphous Ti₄₂Si₈N₅₀", "amorphous Ti₄₇N₃₃O₂₀", "amorphous VN", "amorphous WN", "amorphous WSi₂", "amorphous W₂C", "amorphous W₂N", "amorphous W₃₆Si₁₄N₅₀", "amorphous W₃₉Si₂₃N₃₈", "amorphous W₄N", "amorphous W₅₀Si₂₀N₃₀", "amorphous W₆₄B₂₀N₁₆", "amorphous ZrB₂", "amorphous Zr₄₁Si₁₁N₄₈"], "about": "Plane-wave PAW DFT, on paths that a learned potential proposed, in cells of 100 to 120 atoms that learned potentials quenched. The other methods are single points on them, and PBEsol's and RPBE's are scaled to their own volumes. This missed its check. It rests on three loose measurements of Cu's activation energy, with a mark of 25% on average. The last probably includes the energy of solution, and our mean top over the element is 58% under it. We found no value that we could use for amorphous Ta–N, Ta–Si–N, Ti–Si–N, W–N or a carbide. In 32 scored cases in metallic glasses the same barrier was on average 53% off, and too low in all. So these single hops' barriers and rates shouldn't be taken for those of long-range diffusion. No solution energy was checked. Sites differ, so in nitrides and carbides a case's mean solution energy has a standard error of about 0.24 eV (34% of its typical size), and its mean barrier one of 0.23 eV (18%). In other hosts those are 0.16 eV (26%) and 0.18 eV (16%)."}], "members": [{"member": "amorphous Al₆₀Ti₄₀"}, {"member": "amorphous Co₂₀Fe₆₀B₂₀"}, {"member": "amorphous Co₅₀Ta₅₀"}, {"member": "amorphous Co₅₀Ti₅₀"}, {"member": "amorphous Co₅₀Zr₅₀"}, {"member": "amorphous Co₅₅W₄₅"}, {"member": "amorphous Co₆₉W₁₄P₁₇"}, {"member": "amorphous Cu₅₀Ta₅₀", "note": "In 2 of 6 places it took a host atom's site.", "r²SCAN": 0.87, "PBEsol": 0.86}, {"member": "amorphous Cu₅₀Zr₅₀", "note": "In 1 of 6 places it took a host atom's site. Its record has doubts on 1 of 6 places.", "r²SCAN": 0.73, "PBEsol": 0.69, "RPBE": 0.63}, {"member": "amorphous Hf₄₁Si₁₁N₄₈", "note": "In 2 of 6 places it took a host atom's site. Its record has doubts on 2 of 6 places.", "r²SCAN": 0.98, "PBEsol": 0.99, "RPBE": 0.86}, {"member": "amorphous Ir₄₅Ta₅₅", "note": "In 2 of 6 places it took a host atom's site. Its record has doubts on 1 of 6 places.", "r²SCAN": 1.37, "PBEsol": 1.37, "RPBE": 1.32}, {"member": "amorphous MoN", "note": "Its record has doubts on 1 of 6 places.", "r²SCAN": 0.99, "PBEsol": 0.97, "RPBE": 0.86}, {"member": "amorphous Mo₂C", "note": "In 1 of 6 places it took a host atom's site.", "r²SCAN": 1.39, "PBEsol": 1.38, "RPBE": 1.28}, {"member": "amorphous Mo₃₆Si₁₈N₄₆"}, {"member": "amorphous NbN", "note": "Its record has doubts on 4 of 6 places.", "r²SCAN": 1.64, "PBEsol": 1.61, "RPBE": 1.43}, {"member": "amorphous Ni₅₀Ta₅₀", "note": "In 4 of 6 places it took a host atom's site.", "PBEsol": 1.11, "RPBE": 1.02}, {"member": "amorphous Ni₅₀Zr₅₀", "note": "In 1 of 6 places it took a host atom's site.", "r²SCAN": 0.76, "PBEsol": 0.76, "RPBE": 0.7}, {"member": "amorphous Ni₅₅W₄₅", "note": "In 5 of 6 places it took a host atom's site. Its record has doubts on 1 of 6 places.", "r²SCAN": 1.99, "PBEsol": 2.0, "RPBE": 1.83}, {"member": "amorphous Ni₆₀Nb₄₀", "note": "In 5 of 6 places it took a host atom's site. Its record has doubts on 1 of 6 places.", "r²SCAN": 1.35, "PBEsol": 1.38, "RPBE": 1.28}, {"member": "amorphous Ni₈₀P₂₀"}, {"member": "amorphous Pd₈₀Si₂₀", "r²SCAN": 0.67, "PBEsol": 0.71, "RPBE": 0.6}, {"member": "amorphous Ru₃₇Ta₃₇N₂₆", "note": "In 1 of 6 places it took a host atom's site.", "PBEsol": 1.58, "RPBE": 1.49}, {"member": "amorphous Ru₄₆W₂₈N₂₆", "note": "Its record has doubts on 2 of 6 places.", "r²SCAN": 1.39, "PBEsol": 1.48, "RPBE": 1.24}, {"member": "amorphous Ru₅₀Ta₅₀", "note": "In 1 of 6 places it took a host atom's site.", "PBEsol": 1.13, "RPBE": 1.03}, {"member": "amorphous Ru₅₀Ti₅₀", "note": "5 of 6 places gave a value. In 2 of 6 places it took a host atom's site. Its record has doubts on 1 of 6 places.", "r²SCAN": 1.0, "PBEsol": 1.05}, {"member": "amorphous Ru₅₀Zr₅₀", "note": "In 1 of 6 places it took a host atom's site.", "r²SCAN": 0.9, "PBEsol": 0.87, "RPBE": 0.82}, {"member": "amorphous Ru₇₀Ta₃₀", "note": "In 3 of 6 places it took a host atom's site. Its record has doubts on 2 of 6 places.", "r²SCAN": 1.39, "PBEsol": 1.44}, {"member": "amorphous Ru₇₂B₂₈", "note": "In 2 of 6 places it took a host atom's site. Its record has doubts on 1 of 6 places.", "r²SCAN": 1.45, "PBEsol": 1.52}, {"member": "amorphous Ru₈₀P₂₀", "note": "In 1 of 6 places it took a host atom's site. Its record has doubts on 1 of 6 places.", "r²SCAN": 1.02, "PBEsol": 1.08, "RPBE": 0.92}, {"member": "amorphous TaB₂", "note": "In 1 of 6 places it took a host atom's site. Its record has doubts on 1 of 6 places.", "r²SCAN": 1.72, "PBEsol": 1.76, "RPBE": 1.61}, {"member": "amorphous TaC", "note": "Its record has doubts on 4 of 6 places.", "r²SCAN": 1.56, "PBEsol": 1.62, "RPBE": 1.49}, {"member": "amorphous TaN", "note": "Its record has doubts on 3 of 6 places.", "r²SCAN": 1.89, "PBEsol": 1.8, "RPBE": 1.72}, {"member": "amorphous Ta₂N", "note": "In 1 of 6 places it took a host atom's site. Its record has doubts on 3 of 6 places.", "r²SCAN": 1.94, "PBEsol": 2.11, "RPBE": 1.81}, {"member": "amorphous Ta₃₆Si₁₄N₅₀", "note": "Its record has doubts on 4 of 6 places.", "r²SCAN": 1.26, "PBEsol": 1.14}, {"member": "amorphous Ta₃₉Al₁₄N₄₇", "note": "In 1 of 6 places it took a host atom's site. Its record has doubts on 2 of 6 places.", "PBEsol": 1.14}, {"member": "amorphous Ta₄N", "r²SCAN": 2.44, "PBEsol": 2.39, "RPBE": 2.24}, {"member": "amorphous Ta₄N₅", "note": "Its record has doubts on 1 of 6 places.", "RPBE": 0.98}, {"member": "amorphous Ta₄₀W₃₅Si₂₅", "note": "In 1 of 6 places it took a host atom's site. Its record has doubts on 2 of 6 places.", "r²SCAN": 1.24, "PBEsol": 1.23, "RPBE": 1.15}, {"member": "amorphous Ta₅₀C₂₅N₂₅", "PBEsol": 1.55, "RPBE": 1.41}, {"member": "amorphous Ta₅₀N₃₂O₁₈", "note": "In 1 of 6 places it took a host atom's site. Its record has doubts on 2 of 6 places.", "RPBE": 0.94}, {"member": "amorphous Ta₅₀Si₂₀N₃₀", "note": "In 3 of 6 places it took a host atom's site. Its record has doubts on 1 of 6 places.", "r²SCAN": 1.14, "PBEsol": 1.14, "RPBE": 1.07}, {"member": "amorphous Ta₇₅Si₂₅", "note": "Its record has doubts on 1 of 6 places.", "r²SCAN": 0.73, "PBEsol": 0.72, "RPBE": 0.67}, {"member": "amorphous TiB₂", "note": "In 4 of 6 places it took a host atom's site. Its record has doubts on 4 of 6 places.", "r²SCAN": 1.86, "PBEsol": 1.9, "RPBE": 1.8}, {"member": "amorphous TiN", "note": "In 1 of 4 places it took a host atom's site. Its record has doubts on 2 of 4 places.", "r²SCAN": 1.74, "PBEsol": 1.65}, {"member": "amorphous TiSi", "note": "In 1 of 6 places it took a host atom's site."}, {"member": "amorphous Ti₃₅Al₁₅N₅₀", "r²SCAN": 1.39, "PBEsol": 1.22}, {"member": "amorphous Ti₃₅Si₂₂N₄₃"}, {"member": "amorphous Ti₃₇Al₂₇C₃₆", "note": "Its record has doubts on 3 of 6 places.", "r²SCAN": 0.95, "PBEsol": 0.98}, {"member": "amorphous Ti₃₈B₂₅N₃₇", "note": "Its record has doubts on 2 of 6 places.", "PBEsol": 1.45, "RPBE": 1.25}, {"member": "amorphous Ti₄₂C₁₇N₄₁", "r²SCAN": 0.84, "PBEsol": 0.8, "RPBE": 0.79}, {"member": "amorphous Ti₄₂Si₈N₅₀", "note": "In 1 of 6 places it took a host atom's site. Its record has doubts on 2 of 6 places.", "r²SCAN": 1.89, "PBEsol": 1.76, "RPBE": 1.78}, {"member": "amorphous Ti₄₇N₃₃O₂₀", "note": "Its record has doubts on 2 of 6 places.", "PBEsol": 1.27, "RPBE": 1.23}, {"member": "amorphous Ti₆₀Ni₄₀"}, {"member": "amorphous VN"}, {"member": "amorphous WN", "note": "Its record has doubts on 3 of 6 places.", "r²SCAN": 1.06, "RPBE": 1.0}, {"member": "amorphous WSi₂", "note": "In 1 of 6 places it took a host atom's site. Its record has doubts on 4 of 6 places.", "r²SCAN": 0.95, "PBEsol": 0.98, "RPBE": 0.89}, {"member": "amorphous W₂C", "note": "Its record has doubts on 2 of 6 places.", "r²SCAN": 1.76, "PBEsol": 1.81, "RPBE": 1.63}, {"member": "amorphous W₂N", "note": "In 1 of 6 places it took a host atom's site.", "r²SCAN": 1.47, "PBEsol": 1.48, "RPBE": 1.37}, {"member": "amorphous W₃₆Si₁₄N₅₀", "note": "Its record has doubts on 1 of 6 places.", "r²SCAN": 1.21, "PBEsol": 1.14, "RPBE": 0.99}, {"member": "amorphous W₃₉Si₂₃N₃₈", "note": "Its record has doubts on 3 of 6 places.", "r²SCAN": 1.43, "PBEsol": 1.4, "RPBE": 1.28}, {"member": "amorphous W₄N", "note": "In 1 of 6 places it took a host atom's site.", "r²SCAN": 2.2, "PBEsol": 2.09, "RPBE": 2.0}, {"member": "amorphous W₅₀Si₂₀N₃₀", "note": "In 1 of 6 places it took a host atom's site. Its record has doubts on 3 of 6 places.", "PBEsol": 1.58, "RPBE": 1.45}, {"member": "amorphous W₆₄B₂₀N₁₆", "note": "In 1 of 6 places it took a host atom's site.", "r²SCAN": 2.04, "PBEsol": 2.05, "RPBE": 1.89}, {"member": "amorphous ZrB₂", "r²SCAN": 1.78, "PBEsol": 1.86, "RPBE": 1.69}, {"member": "amorphous Zr₄₁Si₁₁N₄₈", "note": "Its record has doubts on 1 of 6 places.", "r²SCAN": 0.95, "PBEsol": 0.87, "RPBE": 0.81}]}, {"quantity": "the mean energy at that hop's top, against the guest's element, in eV", "methods_and_checks": [{"for": ["amorphous Al₆₀Ti₄₀", "amorphous Co₅₀Ta₅₀", "amorphous Co₅₀Ti₅₀", "amorphous Co₅₀Zr₅₀", "amorphous Co₅₅W₄₅", "amorphous Cu₅₀Ta₅₀", "amorphous Cu₅₀Zr₅₀", "amorphous Ir₄₅Ta₅₅", "amorphous Ni₅₀Ta₅₀", "amorphous Ni₅₀Zr₅₀", "amorphous Ni₅₅W₄₅", "amorphous Ni₆₀Nb₄₀", "amorphous Ru₅₀Ta₅₀", "amorphous Ru₅₀Ti₅₀", "amorphous Ru₅₀Zr₅₀", "amorphous Ru₇₀Ta₃₀", "amorphous Ti₆₀Ni₄₀"], "about": "Plane-wave PAW DFT, on paths that a learned potential proposed, in cells of 100 to 120 atoms that learned potentials quenched. The other methods are single points on them, and PBEsol's and RPBE's are scaled to their own volumes. This missed its check. In 16 scored cases in glasses of metals alone, the main method's mean barrier was on average 48% from the measured activation energy of diffusion (Hahn et al., 1987; Dörner and Mehrer, 1991; Sharma et al., 1994; Faupel et al., 2003; Rigoni et al., 2024), and too low in all, where our mark was 20%. So these single hops' barriers and rates shouldn't be taken for those of long-range diffusion. Changes between guests in one glass were off by a mean of 0.18 eV, or 65% of their measured size, and 8 of the 8 over 0.3 eV had the right sign. Ag's mean barrier in CuZr was 32% over a doubtful measurement that we had set aside beforehand. No solution energy was checked. Sites differ, so in nitrides and carbides a case's mean solution energy has a standard error of about 0.24 eV (34% of its typical size), and its mean barrier one of 0.23 eV (18%). In other hosts those are 0.16 eV (26%) and 0.18 eV (16%)."}, {"for": ["amorphous Co₂₀Fe₆₀B₂₀", "amorphous Co₆₉W₁₄P₁₇", "amorphous Ni₈₀P₂₀", "amorphous Pd₈₀Si₂₀", "amorphous Ru₇₂B₂₈", "amorphous Ru₈₀P₂₀"], "about": "Plane-wave PAW DFT, on paths that a learned potential proposed, in cells of 100 to 120 atoms that learned potentials quenched. The other methods are single points on them, and PBEsol's and RPBE's are scaled to their own volumes. This missed its check. In 16 scored cases in Pd–Cu–Si and Fe–Ni–B glasses, the main method's mean barrier was on average 58% from the measured activation energy of diffusion (as tabulated by Faupel et al., Rev. Mod. Phys., 2003), and too low in all, where our mark was 25%. So these single hops' barriers and rates shouldn't be taken for those of long-range diffusion. Changes between guests in one glass were off by a mean of 0.84 eV, or 95% of their measured size, and 29 of the 45 over 0.3 eV had the right sign. No solution energy was checked. Sites differ, so in nitrides and carbides a case's mean solution energy has a standard error of about 0.24 eV (34% of its typical size), and its mean barrier one of 0.23 eV (18%). In other hosts those are 0.16 eV (26%) and 0.18 eV (16%)."}, {"for": ["amorphous Hf₄₁Si₁₁N₄₈", "amorphous MoN", "amorphous Mo₂C", "amorphous Mo₃₆Si₁₈N₄₆", "amorphous NbN", "amorphous Ru₃₇Ta₃₇N₂₆", "amorphous Ru₄₆W₂₈N₂₆", "amorphous TaB₂", "amorphous TaC", "amorphous TaN", "amorphous Ta₂N", "amorphous Ta₃₆Si₁₄N₅₀", "amorphous Ta₃₉Al₁₄N₄₇", "amorphous Ta₄N", "amorphous Ta₄N₅", "amorphous Ta₄₀W₃₅Si₂₅", "amorphous Ta₅₀C₂₅N₂₅", "amorphous Ta₅₀N₃₂O₁₈", "amorphous Ta₅₀Si₂₀N₃₀", "amorphous Ta₇₅Si₂₅", "amorphous TiB₂", "amorphous TiN", "amorphous TiSi", "amorphous Ti₃₅Al₁₅N₅₀", "amorphous Ti₃₅Si₂₂N₄₃", "amorphous Ti₃₇Al₂₇C₃₆", "amorphous Ti₃₈B₂₅N₃₇", "amorphous Ti₄₂C₁₇N₄₁", "amorphous Ti₄₂Si₈N₅₀", "amorphous Ti₄₇N₃₃O₂₀", "amorphous VN", "amorphous WN", "amorphous WSi₂", "amorphous W₂C", "amorphous W₂N", "amorphous W₃₆Si₁₄N₅₀", "amorphous W₃₉Si₂₃N₃₈", "amorphous W₄N", "amorphous W₅₀Si₂₀N₃₀", "amorphous W₆₄B₂₀N₁₆", "amorphous ZrB₂", "amorphous Zr₄₁Si₁₁N₄₈"], "about": "Plane-wave PAW DFT, on paths that a learned potential proposed, in cells of 100 to 120 atoms that learned potentials quenched. The other methods are single points on them, and PBEsol's and RPBE's are scaled to their own volumes. This missed its check. It rests on three loose measurements of Cu's activation energy, with a mark of 25% on average. The last probably includes the energy of solution, and our mean top over the element is 58% under it. We found no value that we could use for amorphous Ta–N, Ta–Si–N, Ti–Si–N, W–N or a carbide. In 32 scored cases in metallic glasses the same barrier was on average 53% off, and too low in all. So these single hops' barriers and rates shouldn't be taken for those of long-range diffusion. No solution energy was checked. Sites differ, so in nitrides and carbides a case's mean solution energy has a standard error of about 0.24 eV (34% of its typical size), and its mean barrier one of 0.23 eV (18%). In other hosts those are 0.16 eV (26%) and 0.18 eV (16%)."}], "members": [{"member": "amorphous Al₆₀Ti₄₀"}, {"member": "amorphous Co₂₀Fe₆₀B₂₀"}, {"member": "amorphous Co₅₀Ta₅₀"}, {"member": "amorphous Co₅₀Ti₅₀"}, {"member": "amorphous Co₅₀Zr₅₀"}, {"member": "amorphous Co₅₅W₄₅"}, {"member": "amorphous Co₆₉W₁₄P₁₇"}, {"member": "amorphous Cu₅₀Ta₅₀", "note": "In 2 of 6 places it took a host atom's site.", "r²SCAN": 1.17, "PBEsol": 1.17, "RPBE": 1.15}, {"member": "amorphous Cu₅₀Zr₅₀", "note": "In 1 of 6 places it took a host atom's site. Its record has doubts on 1 of 6 places.", "r²SCAN": 0.65, "PBEsol": 0.69, "RPBE": 0.65}, {"member": "amorphous Hf₄₁Si₁₁N₄₈", "note": "In 2 of 6 places it took a host atom's site. Its record has doubts on 2 of 6 places.", "r²SCAN": 1.78, "RPBE": 1.79}, {"member": "amorphous Ir₄₅Ta₅₅", "note": "In 2 of 6 places it took a host atom's site. Its record has doubts on 1 of 6 places.", "r²SCAN": 1.58, "PBEsol": 1.49, "RPBE": 1.6}, {"member": "amorphous MoN", "note": "Its record has doubts on 1 of 6 places.", "r²SCAN": 1.54, "PBEsol": 1.38, "RPBE": 1.69}, {"member": "amorphous Mo₂C", "note": "In 1 of 6 places it took a host atom's site.", "r²SCAN": 2.96, "PBEsol": 2.91, "RPBE": 3.0}, {"member": "amorphous Mo₃₆Si₁₈N₄₆"}, {"member": "amorphous NbN", "note": "Its record has doubts on 4 of 6 places.", "r²SCAN": 2.68, "PBEsol": 2.46, "RPBE": 2.64}, {"member": "amorphous Ni₅₀Ta₅₀", "note": "In 4 of 6 places it took a host atom's site.", "r²SCAN": 1.8, "PBEsol": 1.78, "RPBE": 1.77}, {"member": "amorphous Ni₅₀Zr₅₀", "note": "In 1 of 6 places it took a host atom's site.", "r²SCAN": 0.75, "PBEsol": 0.78, "RPBE": 0.76}, {"member": "amorphous Ni₅₅W₄₅", "note": "In 5 of 6 places it took a host atom's site. Its record has doubts on 1 of 6 places.", "r²SCAN": 1.87, "PBEsol": 1.89, "RPBE": 1.87}, {"member": "amorphous Ni₆₀Nb₄₀", "note": "In 5 of 6 places it took a host atom's site. Its record has doubts on 1 of 6 places.", "r²SCAN": 1.59, "PBEsol": 1.68, "RPBE": 1.62}, {"member": "amorphous Ni₈₀P₂₀"}, {"member": "amorphous Pd₈₀Si₂₀", "r²SCAN": 0.25, "PBEsol": 0.28, "RPBE": 0.23}, {"member": "amorphous Ru₃₇Ta₃₇N₂₆", "note": "In 1 of 6 places it took a host atom's site.", "r²SCAN": 2.46, "PBEsol": 2.29, "RPBE": 2.37}, {"member": "amorphous Ru₄₆W₂₈N₂₆", "note": "Its record has doubts on 2 of 6 places.", "PBEsol": 1.33, "RPBE": 1.47}, {"member": "amorphous Ru₅₀Ta₅₀", "note": "In 1 of 6 places it took a host atom's site.", "r²SCAN": 1.43, "PBEsol": 1.41, "RPBE": 1.39}, {"member": "amorphous Ru₅₀Ti₅₀", "note": "5 of 6 places gave a value. In 2 of 6 places it took a host atom's site. Its record has doubts on 1 of 6 places.", "r²SCAN": 1.23, "PBEsol": 1.17, "RPBE": 1.18}, {"member": "amorphous Ru₅₀Zr₅₀", "note": "In 1 of 6 places it took a host atom's site.", "r²SCAN": 0.7, "PBEsol": 0.64, "RPBE": 0.68}, {"member": "amorphous Ru₇₀Ta₃₀", "note": "In 3 of 6 places it took a host atom's site. Its record has doubts on 2 of 6 places.", "r²SCAN": 1.5, "RPBE": 1.49}, {"member": "amorphous Ru₇₂B₂₈", "note": "In 2 of 6 places it took a host atom's site. Its record has doubts on 1 of 6 places.", "r²SCAN": 2.21, "PBEsol": 2.33, "RPBE": 2.22}, {"member": "amorphous Ru₈₀P₂₀", "note": "In 1 of 6 places it took a host atom's site. Its record has doubts on 1 of 6 places.", "r²SCAN": 1.51, "PBEsol": 1.54, "RPBE": 1.47}, {"member": "amorphous TaB₂", "note": "In 1 of 6 places it took a host atom's site. Its record has doubts on 1 of 6 places.", "r²SCAN": 2.92, "PBEsol": 2.74, "RPBE": 2.88}, {"member": "amorphous TaC", "note": "Its record has doubts on 4 of 6 places.", "r²SCAN": 1.85, "PBEsol": 1.55, "RPBE": 1.88}, {"member": "amorphous TaN", "note": "Its record has doubts on 3 of 6 places.", "r²SCAN": 3.01, "PBEsol": 2.66, "RPBE": 2.97}, {"member": "amorphous Ta₂N", "note": "In 1 of 6 places it took a host atom's site. Its record has doubts on 3 of 6 places.", "r²SCAN": 1.99, "PBEsol": 1.97, "RPBE": 1.98}, {"member": "amorphous Ta₃₆Si₁₄N₅₀", "note": "Its record has doubts on 4 of 6 places.", "r²SCAN": 2.09, "PBEsol": 1.77, "RPBE": 2.11}, {"member": "amorphous Ta₃₉Al₁₄N₄₇", "note": "In 1 of 6 places it took a host atom's site. Its record has doubts on 2 of 6 places.", "r²SCAN": 2.99, "PBEsol": 2.77, "RPBE": 2.91}, {"member": "amorphous Ta₄N", "r²SCAN": 2.25, "PBEsol": 2.17, "RPBE": 2.22}, {"member": "amorphous Ta₄N₅", "note": "Its record has doubts on 1 of 6 places.", "r²SCAN": 2.2, "PBEsol": 1.77, "RPBE": 2.28}, {"member": "amorphous Ta₄₀W₃₅Si₂₅", "note": "In 1 of 6 places it took a host atom's site. Its record has doubts on 2 of 6 places.", "r²SCAN": 2.01, "PBEsol": 1.93, "RPBE": 2.06}, {"member": "amorphous Ta₅₀C₂₅N₂₅", "r²SCAN": 2.48, "PBEsol": 2.21, "RPBE": 2.42}, {"member": "amorphous Ta₅₀N₃₂O₁₈", "note": "In 1 of 6 places it took a host atom's site. Its record has doubts on 2 of 6 places.", "r²SCAN": 1.77, "PBEsol": 1.71, "RPBE": 1.98}, {"member": "amorphous Ta₅₀Si₂₀N₃₀"}, {"member": "amorphous Ta₇₅Si₂₅", "note": "Its record has doubts on 1 of 6 places.", "r²SCAN": 1.94, "PBEsol": 1.85, "RPBE": 1.95}, {"member": "amorphous TiB₂"}, {"member": "amorphous TiN", "note": "In 1 of 4 places it took a host atom's site. Its record has doubts on 2 of 4 places.", "r²SCAN": 2.84, "PBEsol": 2.54, "RPBE": 2.82}, {"member": "amorphous TiSi", "note": "In 1 of 6 places it took a host atom's site.", "r²SCAN": 1.51, "PBEsol": 1.51, "RPBE": 1.49}, {"member": "amorphous Ti₃₅Al₁₅N₅₀", "r²SCAN": 2.55, "PBEsol": 2.09, "RPBE": 2.56}, {"member": "amorphous Ti₃₅Si₂₂N₄₃"}, {"member": "amorphous Ti₃₇Al₂₇C₃₆", "note": "Its record has doubts on 3 of 6 places.", "r²SCAN": 1.35, "PBEsol": 1.26, "RPBE": 1.37}, {"member": "amorphous Ti₃₈B₂₅N₃₇", "note": "Its record has doubts on 2 of 6 places.", "PBEsol": 2.24, "RPBE": 2.56}, {"member": "amorphous Ti₄₂C₁₇N₄₁", "r²SCAN": 1.43, "PBEsol": 1.15, "RPBE": 1.62}, {"member": "amorphous Ti₄₂Si₈N₅₀", "note": "In 1 of 6 places it took a host atom's site. Its record has doubts on 2 of 6 places.", "r²SCAN": 2.49, "PBEsol": 2.11, "RPBE": 2.56}, {"member": "amorphous Ti₄₇N₃₃O₂₀", "note": "Its record has doubts on 2 of 6 places.", "r²SCAN": 2.5, "PBEsol": 2.24, "RPBE": 2.64}, {"member": "amorphous Ti₆₀Ni₄₀"}, {"member": "amorphous VN"}, {"member": "amorphous WN", "note": "Its record has doubts on 3 of 6 places.", "r²SCAN": 1.99, "PBEsol": 1.8, "RPBE": 2.23}, {"member": "amorphous WSi₂", "note": "In 1 of 6 places it took a host atom's site. Its record has doubts on 4 of 6 places.", "r²SCAN": 1.18, "RPBE": 1.17}, {"member": "amorphous W₂C", "note": "Its record has doubts on 2 of 6 places.", "r²SCAN": 2.92, "PBEsol": 2.81, "RPBE": 2.91}, {"member": "amorphous W₂N", "note": "In 1 of 6 places it took a host atom's site.", "r²SCAN": 1.79, "PBEsol": 1.73, "RPBE": 1.86}, {"member": "amorphous W₃₆Si₁₄N₅₀", "note": "Its record has doubts on 1 of 6 places.", "r²SCAN": 1.47, "RPBE": 1.62}, {"member": "amorphous W₃₉Si₂₃N₃₈", "note": "Its record has doubts on 3 of 6 places.", "r²SCAN": 1.62, "PBEsol": 1.43, "RPBE": 1.7}, {"member": "amorphous W₄N", "note": "In 1 of 6 places it took a host atom's site.", "r²SCAN": 2.81, "PBEsol": 2.64, "RPBE": 2.71}, {"member": "amorphous W₅₀Si₂₀N₃₀", "note": "In 1 of 6 places it took a host atom's site. Its record has doubts on 3 of 6 places.", "r²SCAN": 2.09, "PBEsol": 2.01, "RPBE": 2.14}, {"member": "amorphous W₆₄B₂₀N₁₆", "note": "In 1 of 6 places it took a host atom's site.", "r²SCAN": 2.69, "PBEsol": 2.62, "RPBE": 2.74}, {"member": "amorphous ZrB₂", "r²SCAN": 2.4, "PBEsol": 2.27, "RPBE": 2.4}, {"member": "amorphous Zr₄₁Si₁₁N₄₈", "note": "Its record has doubts on 1 of 6 places.", "r²SCAN": 1.55, "PBEsol": 1.29, "RPBE": 1.58}]}]}